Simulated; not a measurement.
{"formula": "Sc2CrMn3", "space_group": "C2", "property": "relaxed structure and formation energy", "method": {"name": "r²SCAN", "program": "dft", "known_error": "On magnetic metals in our tests, it missed measured formation enthalpies by 0.08 eV per atom and volumes by 2% on average. Its competing phases and elements may have used any of our builds. Put on one zero, their energies agreed within 0.13 meV per atom in nine of ten, but about one magnetic run in fifty ended in another state."}, "notes": ["A learned potential took the relaxation's first steps, and DFT finished it. No distortion of lower symmetry was looked for, except any that an order of spins or orbitals brings, so the crystal may be unstable against one.", "The hull is built from a list of measured and predicted phases of these elements, in the same method. Most of those were relaxed by a learned potential and then loosely by DFT, which in a few left the potential's cell as it was.", "In our tests the cohesive energies of 22 transition metals missed by 0.4 eV per atom on average, and a compound carries its elements' errors in proportion.", "The states at the Fermi level are averaged over about 0.1 eV.", "A label such as Mn1 counts that element's sites, in the structure's order.", "Our list of phases has no other structure of this formula, so none was compared.", "r²SCAN puts the magnetic metals Cr, Fe and Co too low in energy beside many of their compounds, so one that has been made can seem unstable, most of all where that element is among its competing phases. In our tests, the formation energies of CoSb, Co₂P, Zr₂Co, HfCo₂, FeGe, FeSi and Cr₃Si lay about 0.1 to 0.2 eV per atom above measured ones, but those of Pt's alloys with Cr or Fe (CrPt₃, FePt, FePt₃ and Fe₃Pt) lay about as far below.", "A non-collinear magnetic order, of which none was calculated, may be lower.", "r²SCAN can give a metal moments that are too large, or that the real one lacks, and can choose the wrong order.", "r²SCAN's large moments on Mn made several metals' volumes over 5% too large in our tests."], "structure": {"cell": {"a": 9.231, "b": 5.268, "c": 5.281, "beta": 124.8}, "sites": [["Sc", "4c", 0.1254, 0, 0.8724], ["Cr", "2a", 0, 0.4747, 0], ["Mn", "2b", 0, 0.5113, 0.5], ["Mn", "4c", 0.2468, 0.245, 0.4779]], "relaxed_in": "r²SCAN", "before_relaxation": {"source": "a calculated one from the Alexandria database", "space_group": "R-3m", "cell": {"a": 4.946, "c": 12.003}, "sites": [["Sc", "6c", 0, 0, 0.3754], ["Cr", "3a", 0, 0, 0], ["Mn", "9d", 0.5, 0, 0.5]]}}, "values": {"formation_energy_eV_per_atom": -0.086, "energy_above_hull_meV_per_atom": 18, "cohesive_energy_eV_per_atom": 3.62, "band_gap_eV": 0.0, "states_at_fermi_level_per_eV_per_atom": 0.82, "unenhanced_sommerfeld_coefficient_mJ_per_K2_per_mol_of_atoms": 1.93, "density_g_per_cm3": 4.83, "volume_Å3_per_atom": 17.57, "magnetic_order": "antiferromagnetic", "kind_of_order_is_decided_in_this_method": true, "net_moment_μB_per_formula_unit": 0.0, "dimensions_of_bonding": 3, "is_polar": true, "nearest_neighbours_Å": {"Cr–Mn": 2.54, "Mn–Mn": 2.58, "Sc–Cr": 2.99}, "neighbours": {"Sc": "3 Cr (1 at 2.99, 1 at 3.13 and 1 at 3.22 Å), 9 Mn at 3.01 to 3.22 Å and 4 Sc (1 at 3.23, 2 at 3.24 and 1 at 3.28 Å)", "Cr": "6 Mn (2 at 2.54, 2 at 2.65 and 2 at 2.78 Å) and 6 Sc (2 at 2.99, 2 at 3.13 and 2 at 3.22 Å) [icosahedron]", "Mn1": "4 Mn (2 at 2.58 and 2 at 2.73 Å), 2 Cr at 2.65 Å and 6 Sc (2 at 3.04 and 4 at 3.14 Å) [icosahedron]", "Mn2": "2 Cr at 2.54 and 2.78 Å, 4 Mn (1 at 2.58, 2 at 2.64 and 1 at 2.73 Å) and 6 Sc at 3.01 to 3.22 Å [icosahedron]"}, "lowest_mixture_of_other_formulas": [{"formula": "ScMn2", "space_group": "Fd-3m", "share_of_atoms": 0.75, "formation_energy_eV_per_atom": -0.138, "structure_is_by_analogy": true}, {"formula": "Cr", "share_of_atoms": 0.167}, {"formula": "Sc", "share_of_atoms": 0.083}], "energy_above_that_mixture_meV_per_atom": 18}, "notes_on_the_results": {"notes": ["The crystal's relaxation began in space group R-3m with 6 atoms in the primitive cell, and didn't keep that symmetry.", "The formation energy is relative to hcp Sc (ferromagnetic in r²SCAN, unlike the real metal; the moments lower that metal by about 40 meV per Sc atom), antiferromagnetic bcc Cr and antiferromagnetic δ-Mn (lower in r²SCAN than its usual form)."]}, "run_times": {"relaxation_and_ground_state": ["The learned potential PET-OMat, first guess at the structure, which DFT may not use (6 atoms): 10 s on 4 vCPUs (AMD EPYC).", "r²SCAN single point, 4 runs (6 atoms, spin-polarised): from 17 s (5×5×5 k-mesh) to 40 s (8×8×8 k-mesh, light settings) on 4 vCPUs (AMD EPYC), summing to 2.0 min.", "r²SCAN relaxation, 7 runs (spin-polarised): from 7 s (6 atoms, 7×7×7 k-mesh, 4 steps) to 41 s (12 atoms, 196 k-points, 7 steps) on 16 vCPUs (AMD EPYC), summing to 2.6 min.", "r²SCAN single point, 15 runs (spin-polarised): from 11 s (6 atoms, 432 k-points, light settings) to 65 s (12 atoms, 256 k-points, light settings) on 4 vCPUs (AMD EPYC), summing to 6.0 min.", "r²SCAN single point, 13 runs (12 atoms, spin-polarised): from 13 s to 28 s (both of those: 256 k-points, light settings) on 16 vCPUs (AMD EPYC), summing to 4.1 min.", "r²SCAN single point with band energies (12 atoms, 420 k-points, bands at 311 k-points, spin-polarised): 60 s on 16 vCPUs (AMD EPYC).", "Together these used 2.6 vCPU-hours."]}}